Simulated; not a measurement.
{"formula": "Bi4Ti3O12", "space_group": "Aea2", "property": "Seebeck coefficient against doping and temperature", "of": {"carriers": "holes"}, "method": {"name": "Boltzmann equation at a constant relaxation time, on r²SCAN's bands with spin–orbit coupling", "program": "The DFT code and BoltzTraP2 26.3.1", "known_error": "In our only tests with gaps over 1 eV in r²SCAN, on three oxides and TiCoSb, whose gaps reach 2.2 eV, it fell short of all 14 measured coefficients, typically by a third. Our checks add no k-points between the lines that a note describes, so a value can occasionally be off by several times what they show, above all where many bands cross near an edge, as in a supercell."}, "notes": ["Each mass is that of one parabolic band with as many holes and the same conductivity or Seebeck coefficient.", "While one sign of carrier conducts, the coefficient depends on how the relaxation time changes with energy, and not on its length. The second set of values has scattering in proportion to the density of states, which in doped crystals missed measurements by more, nearly always falling short, and sometimes had the wrong sign.", "Doping only moves the Fermi level in the static crystal's bands, which is crude at 10²¹ per cm³. Phonon drag and polarons are left out, and whether the crystal can be so doped or so heated isn't calculated.", "The remaining notes are on the crystal's structure and ground state.", "With spin–orbit coupling a gap in r²SCAN is usually too narrow, so it needn't be nearer the real one than the gap without."], "caution": "Some of these results are doubtful; see the notes after them.", "structure": {"cell": {"a": 5.425, "b": 33.003, "c": 5.478}, "sites": [["Bi", "8b", 0.0006, 0.0662, 0], ["Bi", "8b", 0.023, 0.2114, 0.0219], ["Ti", "4a", 0, 0, 0.4551], ["Ti", "8b", 0.002, 0.3723, 0.9498], ["O", "8b", 0.0578, 0.1801, 0.4408], ["O", "8b", 0.0701, 0.4416, 0.9042], ["O", "8b", 0.2059, 0.3766, 0.6389], ["O", "8b", 0.2272, 0.11, 0.7009], ["O", "8b", 0.2387, 0.2501, 0.7443], ["O", "8b", 0.2454, 0.0092, 0.1687]], "relaxed_in": "r²SCAN", "starting_structure": "a calculated one from the Materials Project"}, "values": {"net_doping_per_cm3": [1e+18, 1e+19, 1e+20, 1e+21], "seebeck_coefficient_microvolt_per_K": {"300 K": [760, 561, 362, 162], "600 K": [801, 602, 404, 203], "900 K": [823, 624, 426, 225]}, "seebeck_coefficient_with_scattering_by_density_of_states_microvolt_per_K": {"300 K": [767, 569, 371, 178], "600 K": [834, 636, 438, 241], "900 K": [858, 659, 461, 261]}, "seebeck_coefficient_by_axis_microvolt_per_K": {"a": {"300 K": [764, 566, 367, 165], "600 K": [800, 602, 403, 201], "900 K": [818, 619, 420, 218]}, "b": {"300 K": [null, null, null, null], "600 K": [null, null, null, null], "900 K": [null, null, null, null]}, "c": {"300 K": [754, 556, 358, 159], "600 K": [801, 603, 404, 204], "900 K": [829, 630, 432, 233]}}, "conductivity_over_relaxation_time_1e18_per_ohm_m_s": {"300 K": [0.0051, 0.051, 0.51, 4.7], "600 K": [0.0041, 0.041, 0.4, 3.8], "900 K": [0.0035, 0.035, 0.35, 3.4]}, "conductivity_over_relaxation_time_by_axis_1e18_per_ohm_m_s": {"a": {"300 K": [0.0082, 0.082, 0.82, 7.7], "600 K": [0.0066, 0.066, 0.66, 6.3], "900 K": [0.0057, 0.057, 0.57, 5.4]}, "b": {"300 K": [null, null, null, null], "600 K": [null, null, null, null], "900 K": [null, null, null, null]}, "c": {"300 K": [0.0071, 0.071, 0.7, 6.4], "600 K": [0.0055, 0.055, 0.55, 5.2], "900 K": [0.0049, 0.049, 0.49, 4.7]}}, "fermi_level_below_the_valence_band_top_eV": {"300 K": [-0.18, -0.12, -0.06, 0.01], "600 K": [-0.4, -0.28, -0.16, -0.03], "900 K": [-0.62, -0.44, -0.26, -0.07]}, "conductivity_mass_in_electron_masses": {"300 K": [5.5, 5.5, 5.6, 6.0], "600 K": [6.9, 6.9, 7.0, 7.3], "900 K": [7.9, 7.9, 8.0, 8.3]}, "seebeck_mass_in_electron_masses": {"300 K": [7.9, 7.8, 7.8, 6.8], "600 K": [5.4, 5.4, 5.3, 4.9], "900 K": [4.3, 4.3, 4.2, 4.0]}, "highest_power_factor_over_relaxation_time_1e10_W_per_m_K2_s": {"300 K": 13, "600 K": 16, "900 K": 17}, "doping_at_that_power_factor_per_cm3": {"300 K": 7e+20, "600 K": 1e+21, "900 K": 1e+21}, "seebeck_coefficient_at_that_power_factor_microvolt_per_K": {"300 K": 189, "600 K": 203, "900 K": 225}, "gap_of_these_bands_eV": 2.7}, "ground_state": {"method": "r²SCAN", "program": "dft", "energy_above_hull_meV_per_atom": 0, "magnetic_order": "none"}, "notes_on_the_results": {"notes": ["The holes are so heavy that they may hop rather than move in bands, which the calculation assumes.", "The bands have a gap of 2.70 eV, against a gap of 2.91 eV without spin–orbit coupling.", "The sums count the calculated bands' states within 1.2 eV of the band edges, with BoltzTraP2's limit on the Fermi function's argument (fd._FD_XMAX) set to 60. For the second set, our script finds the mean squared velocity at each energy in bins of 0.005 meV, on up to eight randomly shifted k-meshes.", "BoltzTraP2 interpolated the bands from 494 k-points that symmetry leaves distinct, and misses further points near the edges by about 1 meV. The crystal's lattice planes lie up to 16.5 Å apart, so each k-point near a band edge was put on a line of 16 across the zone, at right angles to those planes. As a check, the sums were repeated with lines of half as many, and with a Fourier series that is smoother from one line to the next, each time with other random shifts. That changes the given tables of Seebeck coefficients and conductivities by 2% or less, with a coefficient's size taken as at least 86 μV/K and at most 500. Any that it changes by over 5%, or doesn't give, is null, as is an axis's coefficient wherever its conductivity is. So is any mass or power factor that rests on one, or itself changes by over 10%, or whose best doping isn't settled.", "The values without an axis are for grains of all orientations side by side. It can conduct under 5% as well along b as it does at best, so the coefficient there is of little use.", "The highest power factor is sought among the dopings of 10¹⁷ to 10²¹ per cm³ that give the coefficient the carriers' own sign, and leave the Fermi level within 0.5 eV of the gap. At 600 and 900 K it is still rising at one of those limits.", "The remaining notes are on the crystal's structure and ground state.", "The ground state's band edges weren't searched for again with spin–orbit coupling, so its gap with that may be too wide.", "Without spin–orbit coupling, a wide gap in r²SCAN of an oxide of Bi is typically within about 10% of the measured edge of absorption."]}, "run_times": {"this_property": ["r²SCAN+SOC single point with band energies, 4 runs (38 atoms, 36 k-points): from 1.8 min (bands at 26 k-points) to 3.6 min (bands at 66 k-points) on 16 vCPUs (AMD EPYC), summing to 9.7 min.", "r²SCAN+SOC single point with band energies, 3 runs (38 atoms, 36 k-points, bands at 118 k-points): 9.1 to 14 min each on 16 vCPUs (Intel Xeon), summing to 33 min.", "BoltzTraP2, band interpolation and Boltzmann transport, 3 runs (38 atoms, 60 bands): from 51 s (272 irreducible k-points) to 90 s (494 irreducible k-points) on 4 vCPUs (AMD EPYC), summing to 3.6 min.", "Together these used 12 vCPU-hours."]}}